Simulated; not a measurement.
{"formula": "V3Ru2Ga2", "space_group": "R-3m", "property": "plasma frequency and Fermi velocity", "method": {"name": "r²SCAN", "program": "The DFT code and BoltzTraP2 26.3.1", "known_error": "In our tests on 28 metals, its plasma frequencies missed the measured ones by 13% in the median and were mostly too high, most of all in the magnets Fe and FeSn, at 1.7 and 2.6 times the measured."}, "notes": ["BoltzTraP2 interpolated the bands from 130 irreducible k-points. The sums over the Fermi surface are at 300 K, without spin–orbit coupling. The plasma frequency is Drude's, unscreened. All electrons are taken to have one mean free path λ, which isn't calculated. Correlations that make electrons heavier are left out.", "These are the figures of the magnetic order that is given, and can change much with that order."], "caution": "The crystal's structure or ground state is in some doubt; see the notes after the results.", "structure": {"cell": {"a": 4.246, "c": 18.22}, "sites": [["V", "3a", 0, 0, 0], ["V", "6c", 0, 0, 0.1514], ["Ru", "6c", 0, 0, 0.2854], ["Ga", "6c", 0, 0, 0.4277]], "relaxed_in": "r²SCAN", "starting_structure": "a calculated one from the Alexandria database"}, "values": {"plasma_frequency_eV": 2.46, "rms_fermi_velocity_1e5_m_per_s": 3.43, "resistivity_times_mean_free_path_1e-16_ohm_m2": 28.5, "lowest_plasma_frequency_eV": 1.7, "highest_plasma_frequency_eV": 2.76, "resistivity_times_mean_free_path_along_best_axis_1e-16_ohm_m2": 22.6, "resistivity_times_mean_free_path_along_worst_axis_1e-16_ohm_m2": 59.3}, "ground_state": {"method": "r²SCAN", "program": "dft", "energy_above_hull_meV_per_atom": 16, "magnetic_order": "antiferromagnetic"}, "notes_on_the_results": {"notes": ["The plasma frequency is 2.76 eV in the ab plane and 1.70 along c, with a root mean square of 2.46. On their own k-mesh, these sums have 0.27 states per eV and atom at the Fermi level.", "The resistivity times λ is 22.6 × 10⁻¹⁶ Ω m² in the ab plane and 59.3 along c, with a harmonic mean of 28.5.", "The remaining notes are on the crystal's structure and ground state.", "Only some starts reach its moments, and DFT often gives such a metal moments that the real one lacks, so this one's may not be real."]}, "run_times": {"this_property": ["r²SCAN single point with band energies, 3 runs (14 atoms, 675 k-points, spin-polarised): from 17 s (bands at 130 k-points) to 60 s (bands at 320 k-points) on 16 vCPUs (AMD EPYC), summing to 98 s.", "BoltzTraP2, band interpolation and Boltzmann transport, 2 runs (14 atoms, 12 bands): 5 s (130 irreducible k-points) and 6 s (49 irreducible k-points) on 4 vCPUs (AMD EPYC).", "Together these used 27 vCPU-minutes."]}}